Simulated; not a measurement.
{"material": "amorphous Sr₀.₉Hf₀.₁O₁.₁ on monolayer WS₂", "family": "amorphous insulators on monolayer channels", "design": {"channel": "WS2", "host": "Sr", "guest": "Hf", "share": 0.1, "nitrogen": 0}, "what": "one periodic stack of partly crystallised Sr₀.₉Hf₀.₁O₁.₁ and monolayer WS₂, with two interfaces", "formula": "Hf5Sr47W12H8O61S24", "method": "A stack is periodic, with one perfect trigonal prismatic sheet of 12 formula units between the two faces of a film of the insulator. The film was melted and quenched alone by the learned potential PET-MAD, with every mass set to 25 u, and four hydrogens on each face, which extra anions balance (two H₂O in an oxide). Restraints kept it within 21 Å, the anions apart, and each hydrogen on an anion near its face. That potential, with D3's dispersion, laid the sheet on the film and set the stack's height. Then r²SCAN+rVV10 relaxed its atoms for up to about eight steps at Γ, and r²SCAN at one other k-point lined up the sheet and the film's middle by the potentials at their atoms. The insulator's edges are medians over 6 cells of the glass alone, which PET-MAD quenched and r²SCAN relaxed. They are from PBE0 with 1/ε∞ of exact exchange, in one snapshot of PET-MAD's zero-point and 300 K vibrations. The sheet is cut from the 2H crystal, as r²SCAN+rVV10 relaxes that. Its edges are the free sheet's in HSE06, each moved as spin–orbit coupling moves r²SCAN's. The code is our DFT code, but for the crystal, the spin–orbit shifts and the glass's ε∞, which are VASP's.", "check_against_measurements": {"summary": "This method failed its check, against 20 barriers for holes by photoemission on MoS₂ and WS₂ of one or more layers. A change of insulator was 1.31 eV off (root mean square), where 0.5 was allowed and predicting no change gives 1.28. The values were 1.0 eV off, and the worst, one each of TiO₂ and ZnO, 2.5 eV. Three changes of channel on silica were 0.95 eV off, against 0.57. Six conduction edges by internal photoemission were from 0.4 eV too low to 1.4 eV too high. These figures are from before hydrogen was tethered to the anions in the melt. The channel's gap, which the barrier for electrons subtracts, is unchecked, as are the density, the permittivity and the bonds.", "properties": {}}, "caveats": ["The barriers rest on the dipoles of the film's faces, which the potential and the assumed amount of hydrogen set, and the standard errors leave that out. The potential feels no long-range field, and nothing keeps a film unpolarised. So a stack's barriers are for the film's middle, between faces whose own can differ by 2 eV. An insulator that is grown on a sheet may meet it quite differently, and its screening of the sheet's gap isn't included.", "A stack has a gap if r²SCAN gives it over 0.3 eV at its one k-point. The others are averaged in, and the mean is unsound if they are the majority.", "By our own rule, a cell is partly crystallised if its cations' strongest Bragg peak is over half a perfect crystal's. Glassy ones have 0.15 to 0.4 of it, and some lie between.", "The hybrid's gaps of these glasses can miss those of real films by about 2 eV either way. Silica's is 9.9 eV against a measured 8.9 (Afanas'ev and Stesmans, 2000).", "The quick quench leaves defects in some films, such as molecules of water, or silicon with under four anions."], "this_stack": {"electron_barrier_ev": 1.31, "hole_barrier_ev": 0.949, "r2scan_gap_at_one_k_point_ev": 1.019}, "mean_of_all_stacks": {"electron_barrier_ev": null, "hole_barrier_ev": null, "percent_with_a_gap": 25.0}, "partly_crystallised": true, "strongest_bragg_peak_of_the_cations": 0.823, "closest_pair_across_without_hydrogen": {"atoms": "S–O", "angstrom": 2.67}, "hydrogens_on_no_anion": 0, "oxygens_with_two_or_more_hydrogens": 0, "quench_ps": 15.6, "structure_from_learned_potential": {"lattice_angstrom": [[10.97, 0.0, 0.0], [-5.485, 9.5, 0.0], [0.0, 0.0, 26.939]], "sites_fractional": [["W", 0.1563, 0.6463, 0.0553], ["S", 0.8223, 0.3142, 0.9972], ["S", 0.8238, 0.3119, 0.1134], ["W", 0.3231, 0.98, 0.0549], ["S", 0.9888, 0.6458, 0.9979], ["S", 0.9902, 0.6465, 0.1141], ["W", 0.1546, 0.1434, 0.0532], ["S", 0.8232, 0.8123, 0.998], ["S", 0.8227, 0.8139, 0.1136], ["W", 0.3233, 0.4806, 0.0539], ["S", 0.9873, 0.1451, 0.996], ["S", 0.9903, 0.1465, 0.1112], ["W", 0.4906, 0.8143, 0.055], ["S", 0.1569, 0.4811, 0.9962], ["S", 0.1576, 0.4789, 0.1124], ["W", 0.4914, 0.3127, 0.0548], ["S", 0.1545, 0.976, 0.9968], ["S", 0.1568, 0.9809, 0.1126], ["W", 0.6566, 0.6455, 0.0558], ["S", 0.3241, 0.3124, 0.997], ["S", 0.3205, 0.3099, 0.11], ["W", 0.8216, 0.9792, 0.055], ["S", 0.4927, 0.6478, 0.9968], ["S", 0.4891, 0.6478, 0.112], ["W", 0.6572, 0.1463, 0.0551], ["S", 0.3237, 0.8136, 0.9971], ["S", 0.3236, 0.814, 0.113], ["W", 0.8233, 0.4796, 0.0562], ["S", 0.4912, 0.1466, 0.9973], ["S", 0.4898, 0.1461, 0.1131], ["W", 0.9897, 0.8121, 0.0558], ["S", 0.6583, 0.4802, 0.9976], ["S", 0.6544, 0.4785, 0.114], ["W", 0.9898, 0.3139, 0.0542], ["S", 0.6563, 0.9796, 0.9971], ["S", 0.6565, 0.9802, 0.1133], ["O", 0.4093, 0.0081, 0.6894], ["Sr", 0.4821, 0.3388, 0.2617], ["O", 0.0729, 0.684, 0.7068], ["Sr", 0.1498, 0.2751, 0.2082], ["O", 0.3388, 0.316, 0.3327], ["O", 0.6334, 0.4616, 0.4879], ["O", 0.4288, 0.3127, 0.7845], ["O", 0.6558, 0.4128, 0.3291], ["Sr", 0.2983, 0.4519, 0.6611], ["O", 0.2209, 0.9073, 0.5956], ["O", 0.3966, 0.4626, 0.2022], ["Sr", 0.4085, 0.6802, 0.5473], ["Sr", 0.2192, 0.5604, 0.8492], ["O", 0.1957, 0.4955, 0.3704], ["O", 0.5905, 0.1188, 0.8051], ["Sr", 0.8958, 0.5203, 0.5125], ["Sr", 0.3681, 0.3775, 0.4787], ["Sr", 0.3785, 0.3551, 0.8834], ["Sr", 0.8552, 0.9063, 0.77], ["O", 0.2619, 0.5107, 0.7436], ["O", 0.5848, 0.178, 0.2438], ["Hf", 0.4269, 0.6455, 0.2434], ["Sr", 0.5986, 0.4973, 0.5845], ["O", 0.8603, 0.5762, 0.5972], ["O", 0.9596, 0.4661, 0.8203], ["Sr", 0.4818, 0.2708, 0.7014], ["Sr", 0.7097, 0.6835, 0.8882], ["O", 0.5838, 0.6325, 0.2721], ["O", 0.6222, 0.4475, 0.887], ["Sr", 0.6922, 0.3796, 0.8167], ["Sr", 0.9993, 0.4272, 0.7356], ["O", 0.7389, 0.3506, 0.7061], ["Sr", 0.3359, 0.7646, 0.7343], ["O", 0.1119, 0.9804, 0.7737], ["O", 0.2447, 0.7564, 0.4251], ["Sr", 0.9753, 0.1305, 0.6604], ["O", 0.2253, 0.2016, 0.671], ["Hf", 0.1815, 0.5501, 0.4424], ["O", 0.8015, 0.9528, 0.8539], ["O", 0.5544, 0.5301, 0.6709], ["Sr", 0.1499, 0.9381, 0.6933], ["O", 0.9407, 0.4463, 0.3126], ["O", 0.3915, 0.0001, 0.3406], ["Sr", 0.4315, 0.1974, 0.3816], ["O", 0.5946, 0.8346, 0.7444], ["Sr", 0.062, 0.0583, 0.4768], ["O", 0.7726, 0.6504, 0.7835], ["O", 0.381, 0.7069, 0.3096], ["O", 0.9231, 0.1651, 0.7447], ["O", 0.6612, 0.0368, 0.6316], ["O", 0.8301, 0.0631, 0.3513], ["Sr", 0.8112, 0.6034, 0.6994], ["Sr", 0.5143, 0.5778, 0.7751], ["Sr", 0.8542, 0.6094, 0.2827], ["Sr", 0.1046, 0.2431, 0.348], ["Sr", 0.1284, 0.8587, 0.3674], ["Sr", 0.9186, 0.8282, 0.5884], ["O", 0.2659, 0.1285, 0.2278], ["Sr", 0.4588, 0.5586, 0.3556], ["Sr", 0.3617, 0.9361, 0.256], ["O", 0.314, 0.1239, 0.4887], ["O", 0.5126, 0.1958, 0.5999], ["Sr", 0.6685, 0.0911, 0.7304], ["Sr", 0.4772, 0.8676, 0.3856], ["Sr", 0.6253, 0.7898, 0.6598], ["Sr", 0.7779, 0.3075, 0.6217], ["Sr", 0.5505, 0.9021, 0.8505], ["O", 0.6479, 0.2158, 0.4163], ["O", 0.8867, 0.869, 0.6705], ["O", 0.9655, 0.8207, 0.8836], ["O", 0.6868, 0.1138, 0.9057], ["O", 0.4722, 0.6368, 0.8574], ["O", 0.3831, 0.7599, 0.6318], ["Sr", 0.7467, 0.8988, 0.2718], ["O", 0.3428, 0.4193, 0.5652], ["O", 0.1256, 0.326, 0.461], ["O", 0.888, 0.8165, 0.3246], ["O", 0.3007, 0.1069, 0.8956], ["Sr", 0.115, 0.6449, 0.6227], ["Sr", 0.5698, 0.2007, 0.5039], ["O", 0.2888, 0.8012, 0.8179], ["Sr", 0.7419, 0.0109, 0.5451], ["Sr", 0.8988, 0.2223, 0.8538], ["O", 0.2046, 0.4949, 0.2512], ["O", 0.9017, 0.7704, 0.436], ["O", 0.3971, 0.6044, 0.458], ["Sr", 0.8607, 0.2169, 0.4358], ["O", 0.0757, 0.0449, 0.3906], ["O", 0.8196, 0.2681, 0.5299], ["O", 0.4825, 0.9433, 0.5397], ["Hf", 0.1476, 0.5699, 0.3081], ["Sr", 0.7314, 0.2273, 0.3171], ["O", 0.1496, 0.3174, 0.8523], ["O", 0.645, 0.7714, 0.3873], ["O", 0.5179, 0.8376, 0.2219], ["Sr", 0.2703, 0.1579, 0.5854], ["Sr", 0.3448, 0.0509, 0.8154], ["O", 0.0065, 0.0805, 0.567], ["Sr", 0.7759, 0.4925, 0.4044], ["Sr", 0.1761, 0.2373, 0.7736], ["Hf", 0.4503, 0.9782, 0.618], ["O", 0.6694, 0.7511, 0.5641], ["Sr", 0.674, 0.7124, 0.4725], ["Sr", 0.0754, 0.3395, 0.5499], ["O", 0.1572, 0.5982, 0.5222], ["O", 0.904, 0.1324, 0.2371], ["O", 0.9726, 0.477, 0.4356], ["Hf", 0.8546, 0.9052, 0.3853], ["Sr", 0.257, 0.8716, 0.5042], ["O", 0.817, 0.98, 0.4603], ["O", 0.0402, 0.3853, 0.6363], ["O", 0.1243, 0.7336, 0.292], ["Sr", 0.0269, 0.7258, 0.8123], ["H", 0.8583, 0.1401, 0.2076], ["H", 0.4636, 0.4819, 0.1761], ["H", 0.2627, 0.0953, 0.1944], ["H", 0.6185, 0.1721, 0.2114], ["H", 0.0492, 0.8987, 0.8974], ["H", 0.8784, 0.946, 0.8693], ["H", 0.6405, 0.1674, 0.9122], ["H", 0.3316, 0.0728, 0.9227]]}, "structure_after_r2scan": {"lattice_angstrom": [[10.97, 0.0, 0.0], [-5.485, 9.5, 0.0], [0.0, 0.0, 26.939]], "sites_fractional": [["W", 0.1501, 0.6303, 0.0492], ["S", 0.816, 0.2967, 0.9911], ["S", 0.8181, 0.2957, 0.108], ["W", 0.3166, 0.9628, 0.0493], ["S", 0.9823, 0.6289, 0.991], ["S", 0.9843, 0.6298, 0.1082], ["W", 0.1489, 0.1268, 0.0482], ["S", 0.8164, 0.7948, 0.9919], ["S", 0.8161, 0.7954, 0.1079], ["W", 0.3175, 0.4635, 0.0486], ["S", 0.9814, 0.1279, 0.99], ["S", 0.9821, 0.1281, 0.1063], ["W", 0.4848, 0.7977, 0.0494], ["S", 0.1505, 0.464, 0.9904], ["S", 0.1508, 0.4638, 0.1066], ["W", 0.4868, 0.2977, 0.0495], ["S", 0.1488, 0.9601, 0.9907], ["S", 0.1504, 0.9631, 0.1077], ["W", 0.6498, 0.6267, 0.0499], ["S", 0.3178, 0.2953, 0.9913], ["S", 0.3159, 0.294, 0.1058], ["W", 0.814, 0.9615, 0.0493], ["S", 0.4854, 0.6302, 0.9906], ["S", 0.4835, 0.6309, 0.1067], ["W", 0.6516, 0.1287, 0.0496], ["S", 0.3174, 0.7968, 0.9906], ["S", 0.3172, 0.7967, 0.1076], ["W", 0.8162, 0.4628, 0.0502], ["S", 0.4862, 0.1302, 0.9916], ["S", 0.4842, 0.1293, 0.1078], ["W", 0.984, 0.7956, 0.0497], ["S", 0.6515, 0.4622, 0.9908], ["S", 0.6501, 0.4622, 0.1093], ["W", 0.9833, 0.2964, 0.0485], ["S", 0.6501, 0.9632, 0.9907], ["S", 0.6499, 0.9624, 0.1084], ["O", 0.414, 0.0172, 0.6913], ["Sr", 0.4731, 0.3347, 0.268], ["O", 0.0756, 0.6924, 0.7086], ["Sr", 0.1458, 0.2908, 0.2], ["O", 0.3449, 0.318, 0.3408], ["O", 0.6354, 0.4674, 0.4913], ["O", 0.4338, 0.3224, 0.7866], ["O", 0.6575, 0.4116, 0.3317], ["Sr", 0.3008, 0.461, 0.6622], ["O", 0.2272, 0.9174, 0.5981], ["O", 0.3993, 0.4635, 0.201], ["Sr", 0.4118, 0.689, 0.5486], ["Sr", 0.2232, 0.5642, 0.8444], ["O", 0.1857, 0.4867, 0.3727], ["O", 0.6013, 0.1325, 0.808], ["Sr", 0.8999, 0.5266, 0.5147], ["Sr", 0.3721, 0.3875, 0.4811], ["Sr", 0.3829, 0.3658, 0.8803], ["Sr", 0.8602, 0.9159, 0.7701], ["O", 0.2632, 0.5175, 0.7461], ["O", 0.5675, 0.1648, 0.2475], ["Hf", 0.4287, 0.6387, 0.2467], ["Sr", 0.6025, 0.5051, 0.5871], ["O", 0.8632, 0.5846, 0.5999], ["O", 0.9619, 0.4747, 0.8203], ["Sr", 0.4847, 0.2793, 0.7019], ["Sr", 0.7205, 0.6923, 0.8808], ["O", 0.5844, 0.6259, 0.2757], ["O", 0.6286, 0.4511, 0.8919], ["Sr", 0.6979, 0.3898, 0.8169], ["Sr", 0.001, 0.4345, 0.7357], ["O", 0.7411, 0.3601, 0.7087], ["Sr", 0.3385, 0.7728, 0.7335], ["O", 0.1165, 0.9882, 0.7747], ["O", 0.2486, 0.7607, 0.4284], ["Sr", 0.9769, 0.1378, 0.6615], ["O", 0.2277, 0.2106, 0.6727], ["Hf", 0.1811, 0.5525, 0.4444], ["O", 0.8042, 0.9579, 0.8542], ["O", 0.5577, 0.5401, 0.6738], ["Sr", 0.1545, 0.9466, 0.6939], ["O", 0.9359, 0.4341, 0.3091], ["O", 0.4002, 0.0016, 0.3458], ["Sr", 0.4244, 0.1919, 0.3894], ["O", 0.5977, 0.8439, 0.7464], ["Sr", 0.0699, 0.0789, 0.4764], ["O", 0.7753, 0.6581, 0.7875], ["O", 0.3791, 0.7064, 0.311], ["O", 0.9252, 0.1722, 0.7464], ["O", 0.6652, 0.0456, 0.6334], ["O", 0.825, 0.0599, 0.3527], ["Sr", 0.8162, 0.613, 0.7012], ["Sr", 0.5171, 0.5855, 0.7724], ["Sr", 0.8488, 0.6066, 0.2869], ["Sr", 0.1019, 0.2147, 0.3292], ["Sr", 0.1276, 0.8545, 0.3716], ["Sr", 0.9225, 0.8367, 0.5896], ["O", 0.2342, 0.1481, 0.2379], ["Sr", 0.4487, 0.5581, 0.3612], ["Sr", 0.3658, 0.9142, 0.2651], ["O", 0.3186, 0.1314, 0.4889], ["O", 0.5156, 0.2044, 0.6023], ["Sr", 0.6705, 0.0996, 0.7315], ["Sr", 0.4857, 0.8705, 0.3923], ["Sr", 0.6294, 0.8005, 0.6605], ["Sr", 0.7799, 0.315, 0.6238], ["Sr", 0.5532, 0.9045, 0.8479], ["O", 0.6527, 0.2211, 0.4194], ["O", 0.8899, 0.8768, 0.6723], ["O", 0.9755, 0.8358, 0.8849], ["O", 0.6834, 0.1133, 0.9068], ["O", 0.4776, 0.6384, 0.8558], ["O", 0.3867, 0.7682, 0.6335], ["Sr", 0.7498, 0.8983, 0.2737], ["O", 0.347, 0.4287, 0.5676], ["O", 0.1297, 0.3382, 0.4673], ["O", 0.8914, 0.8246, 0.3241], ["O", 0.303, 0.1155, 0.896], ["Sr", 0.1187, 0.6538, 0.6238], ["Sr", 0.5753, 0.2065, 0.5068], ["O", 0.2954, 0.8115, 0.8174], ["Sr", 0.7472, 0.0202, 0.5459], ["Sr", 0.8964, 0.2259, 0.8515], ["O", 0.2069, 0.4889, 0.2531], ["O", 0.9022, 0.7701, 0.4352], ["O", 0.4006, 0.6132, 0.4583], ["Sr", 0.8733, 0.2265, 0.4334], ["O", 0.0776, 0.0484, 0.3907], ["O", 0.8242, 0.2772, 0.5326], ["O", 0.4855, 0.9519, 0.5418], ["Hf", 0.141, 0.5586, 0.3101], ["Sr", 0.7157, 0.2241, 0.3227], ["O", 0.1479, 0.3213, 0.8525], ["O", 0.648, 0.7687, 0.3893], ["O", 0.5193, 0.8271, 0.222], ["Sr", 0.2736, 0.1662, 0.5868], ["Sr", 0.352, 0.061, 0.8154], ["O", 0.0109, 0.0891, 0.5686], ["Sr", 0.7693, 0.4938, 0.4086], ["Sr", 0.1783, 0.2433, 0.7739], ["Hf", 0.454, 0.987, 0.6195], ["O", 0.6725, 0.7594, 0.5662], ["Sr", 0.6797, 0.7191, 0.4745], ["Sr", 0.0779, 0.3487, 0.5534], ["O", 0.1592, 0.6052, 0.5247], ["O", 0.9246, 0.1381, 0.2429], ["O", 0.9737, 0.4855, 0.4367], ["Hf", 0.8569, 0.9069, 0.3866], ["Sr", 0.2573, 0.8774, 0.5067], ["O", 0.8213, 0.9854, 0.4613], ["O", 0.0424, 0.3941, 0.6399], ["O", 0.1217, 0.7268, 0.2971], ["Sr", 0.0352, 0.7363, 0.8133], ["H", 0.8673, 0.1753, 0.2303], ["H", 0.4732, 0.4844, 0.1775], ["H", 0.2143, 0.0805, 0.2117], ["H", 0.595, 0.162, 0.2137], ["H", 0.0631, 0.9192, 0.8939], ["H", 0.8834, 0.9573, 0.8705], ["H", 0.6403, 0.1713, 0.9039], ["H", 0.3587, 0.0949, 0.9185]]}, "definitions": "The barrier for holes is the channel's valence edge less the insulator's, and that for electrons is the insulator's conduction edge less the channel's. By our own rule, the glass's valence edge passes over one filled level for every 20 anions, which in oxides usually puts it 0.2 to 0.7 eV under the highest, and with nitrogen can put it further. Its conduction edge passes over up to as many empty levels that are spread over fewer than ten atoms.", "notes_on_the_results": {"why_null": "Most of this design's stacks have no gap, so charge can cross their interfaces and pin the line-up. The mean barriers are left null, as are those of each stack with no gap."}, "run_times": ["r²SCAN and HSE06 on the channel in our DFT code, 2 runs (3 to 12 atoms): 22 to 28 s each on 16 vCPUs (AMD EPYC, Intel Xeon).", "melt, quench and vibrations of the glass with PET-MAD, 6 runs (101 atoms): 1,676 to 2,300 s each on 4 vCPUs (AMD EPYC).", "r²SCAN relaxation of the glass in our DFT code, 6 runs (101 atoms): 177 to 841 s each on 16 vCPUs (AMD EPYC, Intel Xeon).", "levels of the glass in our DFT code, once with HSE06 and twice with dielectric-dependent PBE0, 6 runs (101 atoms): 343 to 784 s each on 16 vCPUs (AMD EPYC).", "melt and quench of the film with PET-MAD, 16 runs (121 atoms): 1,746 to 2,391 s each on 4 vCPUs (AMD EPYC).", "relaxation of the sheet on the film with PET-MAD and D3, 16 runs (157 atoms): 181 to 822 s each on 4 vCPUs (AMD EPYC, Intel Xeon).", "r²SCAN+rVV10 relaxation of the stack in our DFT code, 16 runs (157 atoms): 100 to 412 s each on 16 vCPUs (AMD EPYC, Intel Xeon)."]}